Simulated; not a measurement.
{"formula": "C16H10AgClN2O4", "space_group": "Pc", "property": "surface energy and band edges", "of": {"face": "(1 0 -1)", "terminations": ["H (out of CH), with C at 0.83 Å, N at 1.08 Å, 2 H at 1.46 Å, C at 1.62 Å, C2HO at 2.13 Å, C2N at 2.55 Å, CO at 2.80 Å, Cl at 3.16 Å, O at 3.29 Å, 2 C at 3.46 Å, CH at 3.72 Å, H at 3.82 Å, C at 3.92 Å, C at 4.06 Å, AgC at 4.17 Å, O at 4.44 Å, H at 4.64 Å and CH at 4.91 Å beneath it as cut", "H, with CH at 0.71 Å, H at 0.88 Å, C at 1.09 Å, C (out of CH) at 1.18 Å and H at 1.49 Å beneath it as cut"]}, "method": {"name": "r²SCAN+rVV10 on a slab", "program": "dft"}, "notes": ["The cut isn't flat, but goes round some atoms.", "The cut breaks 1.4 Ag–N (2.23 Å) bonds per nm², for the two new faces together.", "The slab's two sides differ, so its energy and stress are their means, and any pair of numbers is in the order of the terminations.", "The slab is bare and stoichiometric. A learned potential (PET-OMat) chose its cut.", "The remaining notes are on the crystal's structure and ground state.", "r²SCAN+rVV10 puts Cu's and Ag's filled d levels too high, so such a compound's gap is typically 0.6 to 1.1 eV too narrow, and can close."], "caution": "Some of these results are doubtful; see the notes after them.", "structure": {"cell": {"a": 10.566, "b": 5.348, "c": 13.404, "beta": 114.4}, "sites": [["Ag", "2a", -0.0028, 0.2005, -0.004], ["C", "2a", 0.083, 0.1431, 0.2394], ["C", "2a", 0.0957, 0.0141, 0.3331], ["C", "2a", 0.4632, 0.0365, 0.885], ["C", "2a", 0.4906, 0.1494, 0.4627], ["C", "2a", 0.5528, 0.4587, 0.1302], ["C", "2a", 0.5645, 0.2139, 0.8942], ["C", "2a", 0.5822, 0.2785, 0.2103], ["C", "2a", 0.6215, 0.1685, 0.5514], ["C", "2a", 0.6503, 0.3564, 0.6367], ["C", "2a", 0.6942, 0.1968, 0.9796], ["C", "2a", 0.7122, 0.2739, 0.2991], ["C", "2a", 0.7261, -0.0033, 0.557], ["C", "2a", 0.7795, 0.3557, 0.7293], ["C", "2a", 0.8098, 0.454, 0.3081], ["C", "2a", 0.8611, 0.0099, 0.648], ["C", "2a", 0.8813, 0.1663, 0.7383], ["O", "2a", 0.0567, 0.3464, 0.5822], ["O", "2a", 0.2142, 0.4564, 0.5055], ["O", "2a", 0.238, 0.0663, 0.5968], ["O", "2a", 0.2907, 0.4434, 0.6989], ["N", "2a", 0.9665, 0.1327, 0.1484], ["N", "2a", 0.9961, 0.139, 0.8325], ["H", "2a", 0.1669, 0.258, 0.2382], ["H", "2a", 0.1866, 0.034, 0.4095], ["H", "2a", 0.3624, 0.0485, 0.8167], ["H", "2a", 0.4091, 0.2802, 0.4554], ["H", "2a", 0.4526, 0.4534, 0.0614], ["H", "2a", 0.5044, 0.139, 0.2028], ["H", "2a", 0.5403, 0.3646, 0.8353], ["H", "2a", 0.737, 0.1279, 0.3603], ["H", "2a", 0.771, 0.3405, 0.9894], ["H", "2a", 0.9123, 0.443, 0.3749], ["Cl", "2a", 0.2015, 0.3289, 0.5966]], "relaxed_in": "r²SCAN+rVV10", "starting_structure": "a measured one from the Crystallography Open Database", "slab": {"atoms": 204, "thickness_A": 29.3, "surface_cell": {"a": 5.35, "b": 13.2, "gamma": 90.0}}}, "values": {"mean_surface_energy_J_per_m2": null, "ionisation_energy_eV": null, "electron_affinity_eV": null}, "ground_state": {"method": "r²SCAN+rVV10", "program": "dft", "energy_above_hull_meV_per_atom": 489, "magnetic_order": "none"}, "notes_on_the_results": {"notes": ["As cut, the slab has an electric field inside, from a polar cut or from charge that passes between its sides, and it wasn't relaxed. Another termination of this face needn't have one. Such a field tilts a slab's levels, and makes its energy depend on its thickness. So its figures are unreliable, and none is given as a value.", "The remaining notes are on the crystal's structure and ground state.", "The crystal's relaxation moved far from the starting structure.", "Its volume ends 6% smaller than in the measured structure from which it began. The calculation leaves out thermal and zero-point expansion."], "on_the_method": {"known_error": "None applies, since it gives no value."}}, "run_times": {"this_property": ["The learned potential PET-OMat, first guess at the structure, which DFT may not use (68 atoms): 32 s on 4 vCPUs (AMD EPYC).", "The learned potential PET-OMat, screening and relaxations of candidate slabs, 9 runs: from 11 s (at most 128 atoms) to 17 min (at most 200 atoms, 6 faces) on 16 vCPUs (AMD EPYC), summing to 47 min.", "r²SCAN+rVV10 single point, 23 runs: from 19 s (68 atoms, 16 k-points) to 17 min (204 atoms, 55 k-points, cell with vacuum) on 16 vCPUs (Intel Xeon), summing to 90 min.", "r²SCAN+rVV10 relaxation in a fixed cell, 4 runs (cell with vacuum): from 97 s (136 atoms, 3 k-points, 14 steps) to 8.8 min (204 atoms, 3 k-points, 20 steps) on 16 vCPUs (Intel Xeon), summing to 23 min.", "r²SCAN+rVV10 single point with band energies, 4 runs: from 9 s (68 atoms, 12 k-points, bands at 1 k-point) to 11 min (204 atoms, 4 k-points, bands at 14 k-points, cell with vacuum) on 16 vCPUs, summing to 16 min.", "HSE06 single point with band energies (68 atoms, 18 k-points, bands at 1 k-point): 2.0 min on 32 vCPUs (Intel Xeon).", "HSE06 single point, 2 runs (136 atoms, cell with vacuum): 3.0 min (2 k-points) and 4.1 min (3 k-points) on 16 vCPUs (Intel Xeon).", "Together these used 50 vCPU-hours.", "These runs were for 6 cuts of its faces together."]}}